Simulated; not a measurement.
{"series": "Wet etching by water, with 3 further water molecules: Si(OH)–OSi(OH)₃, with OH or OSi(OH)₃ on the centre", "what_changes": "the number of OSi(OH)₃ groups on the centre", "about": "These values are gathered from the members' own records, and the series may have further members that aren't given here. A pair of members is compared in the methods that have both. The methods disagree on it if two put it in opposite orders, each by more than any stated margin, and it's otherwise too close to tell if one is within that margin. Signs are counted likewise. A percentage is null where the mean size is within the margin. Agreement between methods doesn't show that they're right.", "quantities": [{"quantity": "the free-energy barrier at 25 °C, in kJ/mol, as the largest rise from the separate reactants, their complex or an intermediate", "methods_and_checks": ["Each cluster is a free molecule, whose name gives the bond that breaks after a dash, or as atoms 1 and 2 of its SMILES, and one step's rate isn't a film's etch rate. The functionals' values are def2-TZVPD single points by PySCF 2.15.1, in SMD water unless another continuum is named, on B3LYP-D4's structures, which a learned potential proposed, and with B3LYP-D4's vibrations. Any CCSD(T) is Psi4 1.11's DLPNO, with MP2's correction to the basis limit and ωB97M-V's solvation. The separate reactants are the cluster alone, and the etchant with its waters, each at 1 mol/L but for water, which is pure. Every method's barrier is along the path whose top is the lowest found by ωB97M-V, though it may start from a minimum beside that path, and every method's highest free energy is on that same path, which needn't be the lowest by the other methods. These calculations missed their check against measurements. ωB97M-V's barriers are 13 kJ/mol (17%) off on average for molecules in water, and order 49 of 53 clearly different pairs rightly, but its differences are about as far off as the measured ones are large. Against films' etch rates it's 27 kJ/mol (30%) off for Si, Ge and their compounds, and 44 (54%) too low for metals' oxides. It orders only 24 of 35 clear pairs of films rightly, and wrongly makes nitride faster than silica in dilute HF, and Ge slower than Si in H₂O₂."], "members": [{"member": "Si(OH)₃–OSi(OH)₃", "note": "Associative.", "ωB97M-V": 82.0, "PBE0-D3(BJ)": 79.7, "r²SCAN-D4": 75.2, "LC-ωPBE-D3(BJ)": 78.9, "CCSD(T)": 92.7, "ωB97M-V in C-PCM": 86.3}, {"member": "Si(OSi(OH)₃)(OH)₂–OSi(OH)₃", "note": "Associative. Its record lists a doubt.", "ωB97M-V": 81.2, "PBE0-D3(BJ)": 85.7, "r²SCAN-D4": 78.5, "LC-ωPBE-D3(BJ)": 79.6, "ωB97M-V in C-PCM": 87.5}, {"member": "Si(OSi(OH)₃)₂(OH)–OSi(OH)₃", "note": "Associative.", "ωB97M-V": 79.8, "PBE0-D3(BJ)": 88.4, "r²SCAN-D4": 78.3, "LC-ωPBE-D3(BJ)": 81.4, "ωB97M-V in C-PCM": 84.3}], "agreement": {"margin": 4.0, "all methods": {"on_each_member's_sign": {"agree": 3, "disagree": 0}, "on_each_pair's_order": {"agree": 0, "disagree": 0, "too_close_to_tell": 3}}, "PBE0-D3(BJ) against ωB97M-V": {"on_each_member's_sign": {"agree": 3, "disagree": 0}, "on_each_pair's_order": {"agree": 0, "disagree": 0, "too_close_to_tell": 3}, "mean_difference": 3.6, "mean_absolute_difference_as_percent_of_the_mean_size": 6.3, "mean_absolute_difference_in_changes_between_members_as_percent_of_their_mean_size": null}, "r²SCAN-D4 against ωB97M-V": {"on_each_member's_sign": {"agree": 3, "disagree": 0}, "on_each_pair's_order": {"agree": 0, "disagree": 0, "too_close_to_tell": 3}, "mean_difference": -3.67, "mean_absolute_difference_as_percent_of_the_mean_size": 4.5, "mean_absolute_difference_in_changes_between_members_as_percent_of_their_mean_size": null}, "LC-ωPBE-D3(BJ) against ωB97M-V": {"on_each_member's_sign": {"agree": 3, "disagree": 0}, "on_each_pair's_order": {"agree": 0, "disagree": 0, "too_close_to_tell": 3}, "mean_difference": -1.03, "mean_absolute_difference_as_percent_of_the_mean_size": 2.6, "mean_absolute_difference_in_changes_between_members_as_percent_of_their_mean_size": null}, "ωB97M-V in C-PCM against ωB97M-V": {"on_each_member's_sign": {"agree": 3, "disagree": 0}, "on_each_pair's_order": {"agree": 0, "disagree": 0, "too_close_to_tell": 3}, "mean_difference": 5.03, "mean_absolute_difference_as_percent_of_the_mean_size": 6.2, "mean_absolute_difference_in_changes_between_members_as_percent_of_their_mean_size": null}}}, {"quantity": "the path's highest free energy above the separate reactants at 25 °C, in kJ/mol", "methods_and_checks": ["Each cluster is a free molecule, whose name gives the bond that breaks after a dash, or as atoms 1 and 2 of its SMILES, and one step's rate isn't a film's etch rate. The functionals' values are def2-TZVPD single points by PySCF 2.15.1, in SMD water unless another continuum is named, on B3LYP-D4's structures, which a learned potential proposed, and with B3LYP-D4's vibrations. Any CCSD(T) is Psi4 1.11's DLPNO, with MP2's correction to the basis limit and ωB97M-V's solvation. The separate reactants are the cluster alone, and the etchant with its waters, each at 1 mol/L but for water, which is pure. Every method's barrier is along the path whose top is the lowest found by ωB97M-V, though it may start from a minimum beside that path, and every method's highest free energy is on that same path, which needn't be the lowest by the other methods. These calculations missed their check against measurements. ωB97M-V's barriers are 13 kJ/mol (17%) off on average for molecules in water, and order 49 of 53 clearly different pairs rightly, but its differences are about as far off as the measured ones are large. Against films' etch rates it's 27 kJ/mol (30%) off for Si, Ge and their compounds, and 44 (54%) too low for metals' oxides. It orders only 24 of 35 clear pairs of films rightly, and wrongly makes nitride faster than silica in dilute HF, and Ge slower than Si in H₂O₂."], "members": [{"member": "Si(OH)₃–OSi(OH)₃", "ωB97M-V": 82.0, "PBE0-D3(BJ)": 72.5, "r²SCAN-D4": 66.1, "LC-ωPBE-D3(BJ)": 78.9, "CCSD(T)": 92.7, "ωB97M-V in C-PCM": 84.5}, {"member": "Si(OSi(OH)₃)(OH)₂–OSi(OH)₃", "ωB97M-V": 77.0, "PBE0-D3(BJ)": 72.8, "r²SCAN-D4": 65.4, "LC-ωPBE-D3(BJ)": 75.9, "ωB97M-V in C-PCM": 82.8}, {"member": "Si(OSi(OH)₃)₂(OH)–OSi(OH)₃", "ωB97M-V": 79.8, "PBE0-D3(BJ)": 80.4, "r²SCAN-D4": 69.0, "LC-ωPBE-D3(BJ)": 81.4, "ωB97M-V in C-PCM": 84.3}], "agreement": {"margin": 4.0, "all methods": {"on_each_member's_sign": {"agree": 3, "disagree": 0}, "on_each_pair's_order": {"agree": 0, "disagree": 0, "too_close_to_tell": 3}}, "PBE0-D3(BJ) against ωB97M-V": {"on_each_member's_sign": {"agree": 3, "disagree": 0}, "on_each_pair's_order": {"agree": 0, "disagree": 0, "too_close_to_tell": 3}, "mean_difference": -4.37, "mean_absolute_difference_as_percent_of_the_mean_size": 6.0, "mean_absolute_difference_in_changes_between_members_as_percent_of_their_mean_size": null}, "r²SCAN-D4 against ωB97M-V": {"on_each_member's_sign": {"agree": 3, "disagree": 0}, "on_each_pair's_order": {"agree": 0, "disagree": 0, "too_close_to_tell": 3}, "mean_difference": -12.8, "mean_absolute_difference_as_percent_of_the_mean_size": 16.0, "mean_absolute_difference_in_changes_between_members_as_percent_of_their_mean_size": null}, "LC-ωPBE-D3(BJ) against ωB97M-V": {"on_each_member's_sign": {"agree": 3, "disagree": 0}, "on_each_pair's_order": {"agree": 0, "disagree": 0, "too_close_to_tell": 3}, "mean_difference": -0.867, "mean_absolute_difference_as_percent_of_the_mean_size": 2.4, "mean_absolute_difference_in_changes_between_members_as_percent_of_their_mean_size": null}, "ωB97M-V in C-PCM against ωB97M-V": {"on_each_member's_sign": {"agree": 3, "disagree": 0}, "on_each_pair's_order": {"agree": 0, "disagree": 0, "too_close_to_tell": 3}, "mean_difference": 4.27, "mean_absolute_difference_as_percent_of_the_mean_size": 5.4, "mean_absolute_difference_in_changes_between_members_as_percent_of_their_mean_size": null}}}, {"quantity": "the free energy of the whole reaction with the neutral reagent, between separate molecules with no explicit water at 25 °C, in kJ/mol", "methods_and_checks": ["Each cluster is a free molecule, whose name gives the bond that breaks after a dash, or as atoms 1 and 2 of its SMILES, and one step's rate isn't a film's etch rate. The functionals' values are def2-TZVPD single points by PySCF 2.15.1, in SMD water unless another continuum is named, on B3LYP-D4's structures, which a learned potential proposed, and with B3LYP-D4's vibrations. Any CCSD(T) is Psi4 1.11's DLPNO, with MP2's correction to the basis limit and ωB97M-V's solvation. The separate reactants are the cluster alone, and the etchant with its waters, each at 1 mol/L but for water, which is pure.", "Against eight measured equilibria, ωB97M-V's net reactions are 28 kJ/mol (109%) too favourable for the four in which HF replaces a borate's OH, and 6 (47%) off on average for the rest."], "members": [{"member": "Si(OH)₃–OSi(OH)₃", "ωB97M-V": 0.0, "PBE0-D3(BJ)": 0.2, "r²SCAN-D4": -0.7, "LC-ωPBE-D3(BJ)": 1.8, "CCSD(T)": 1.7, "ωB97M-V in C-PCM": 1.0}, {"member": "Si(OSi(OH)₃)(OH)₂–OSi(OH)₃", "ωB97M-V": 6.4, "PBE0-D3(BJ)": 9.4, "r²SCAN-D4": 8.0, "LC-ωPBE-D3(BJ)": 8.7, "CCSD(T)": 6.4, "ωB97M-V in C-PCM": 9.0}, {"member": "Si(OSi(OH)₃)₂(OH)–OSi(OH)₃", "ωB97M-V": 15.8, "PBE0-D3(BJ)": 20.3, "r²SCAN-D4": 18.1, "LC-ωPBE-D3(BJ)": 19.0, "CCSD(T)": 18.1, "ωB97M-V in C-PCM": 18.9}], "agreement": {"margin": 4.0, "all methods": {"on_each_member's_sign": {"agree": 2, "disagree": 0, "too_close_to_tell": 1}, "on_each_pair's_order": {"agree": 3, "disagree": 0}}, "PBE0-D3(BJ) against ωB97M-V": {"on_each_member's_sign": {"agree": 2, "disagree": 0, "too_close_to_tell": 1}, "on_each_pair's_order": {"agree": 3, "disagree": 0}, "mean_difference": 2.57, "mean_absolute_difference_as_percent_of_the_mean_size": 34.7, "mean_absolute_difference_in_changes_between_members_as_percent_of_their_mean_size": 27.2}, "r²SCAN-D4 against ωB97M-V": {"on_each_member's_sign": {"agree": 2, "disagree": 0, "too_close_to_tell": 1}, "on_each_pair's_order": {"agree": 3, "disagree": 0}, "mean_difference": 1.07, "mean_absolute_difference_as_percent_of_the_mean_size": 20.7, "mean_absolute_difference_in_changes_between_members_as_percent_of_their_mean_size": 19.0}, "LC-ωPBE-D3(BJ) against ωB97M-V": {"on_each_member's_sign": {"agree": 2, "disagree": 0, "too_close_to_tell": 1}, "on_each_pair's_order": {"agree": 3, "disagree": 0}, "mean_difference": 2.43, "mean_absolute_difference_as_percent_of_the_mean_size": 32.9, "mean_absolute_difference_in_changes_between_members_as_percent_of_their_mean_size": 8.9}, "CCSD(T) against ωB97M-V": {"on_each_member's_sign": {"agree": 2, "disagree": 0, "too_close_to_tell": 1}, "on_each_pair's_order": {"agree": 3, "disagree": 0}, "mean_difference": 1.33, "mean_absolute_difference_as_percent_of_the_mean_size": 18.0, "mean_absolute_difference_in_changes_between_members_as_percent_of_their_mean_size": 14.6}, "ωB97M-V in C-PCM against ωB97M-V": {"on_each_member's_sign": {"agree": 2, "disagree": 0, "too_close_to_tell": 1}, "on_each_pair's_order": {"agree": 3, "disagree": 0}, "mean_difference": 2.23, "mean_absolute_difference_as_percent_of_the_mean_size": 30.2, "mean_absolute_difference_in_changes_between_members_as_percent_of_their_mean_size": 13.3}}}]}